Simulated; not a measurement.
{"formula": "CsF", "space_group": "Fm-3m", "property": "relaxed structure and ground state", "method": {"name": "revPBE+D3", "program": "dft", "in_general": "The crystal is relaxed with density functional theory in a plane-wave PAW code, using revPBE+D3, with spin. That is revPBE, a GGA functional, with the D3(BJ) correction for dispersion forces. DFT starts from a learned potential's guess (PET-MAD or PET-OMat) where that lies near the starting structure, and from the starting structure too where the guess goes far. A few collinear magnetic orders are tried wherever a moment survives, and the relaxation keeps the starting symmetry unless such an order lowers it. All this is at 0 K, for perfectly ordered crystals, without zero-point energy, spin–orbit coupling or a Hubbard U."}, "structure": {"cell": {"a": 6.153}, "sites": [["Cs", "4a", 0, 0, 0], ["F", "4b", 0.5, 0.5, 0.5]], "relaxed_in": "revPBE+D3", "starting_structure": "a measured one from the Crystallography Open Database", "before_relaxation": {"space_group": "Fm-3m", "cell": {"a": 6.008}, "sites": [["Cs", "4a", 0, 0, 0], ["F", "4b", 0.5, 0.5, 0.5]]}}, "values": {"volume_Å3_per_atom": 29.11, "density_g_per_cm3": 4.33, "formation_energy_eV_per_atom": -2.681, "band_gap_eV": 5.49, "least_direct_gap_eV": 5.75, "magnetic_order": "none"}, "measured": ["Measured at an unlisted temperature: a = 6.008 Å (Wyckoff, Crystal Structures, volume 1, 1963; COD 9008621). The relaxed volume is 7.4% larger."], "notes_on_the_results": {"notes": ["Relaxed CsF: space group Fm-3m, 2 atoms in the primitive cell, 29.11 Å³ per atom, 4.33 g/cm³", "Neighbours: Cs has 6 F at 3.08 Å [CsF₆ octahedron]. F has 6 Cs at 3.08 Å.", "Formation energy: −2.681 eV per atom, from bcc Cs (space group Im-3m) and F₂ molecules.", "Magnetism: no moments survive from a start with parallel spins.", "Band gap (revPBE+D3): 5.49 eV, indirect, from X to Γ. The least direct gap is 5.75 eV, at Γ."]}, "run_times": {"this_calculation": ["revPBE+D3 single point, 2 runs (2 atoms): 1 s (6×6×6 k-mesh, spin-polarised) and 1 s (9×9×9 k-mesh) on 4 vCPUs (Intel Xeon).", "revPBE+D3 relaxation (2 atoms, 6×6×6 k-mesh, 4 steps): 5 s on 4 vCPUs (Intel Xeon).", "revPBE+D3 single point with band energies, 2 runs (2 atoms, 6×6×6 k-mesh): 1 s (bands at 6 k-points) and 2 s (bands at 46 k-points) on 4 vCPUs (Intel Xeon).", "s-dftd3, D3 dispersion energies at several volumes (2 atoms): 1 s on 4 vCPUs (AMD EPYC).", "Together these used 44 vCPU-seconds."]}}